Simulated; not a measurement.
{"formula": "Cu3In2GaSe6", "space_group": "C2", "property": "refractive index and optical absorption", "method": {"name": "r²SCAN by independent particles, moved to HSE06's gap, without excitons, local fields, phonons or spin–orbit coupling", "program": "dft", "known_error": "In our tests on 54 crystals with direct gaps over 1.2 eV, it missed the refractive index measured below the gap by 3% on average, while Abbe numbers were about a quarter too high, and absorption near the edge was often only half the measured."}, "notes": ["The onsets share the error of HSE06's gap. In our tests on 80 compounds of Cu or Ag, HSE06 missed the measured gap by 0.35 eV on average, and was usually too narrow.", "The remaining notes are on the crystal's structure and ground state.", "r²SCAN puts Cu's and Ag's filled d levels too high, so such a compound's gap is typically 0.6 to 1.1 eV too narrow, and can close."], "caution": "Some of these results are doubtful; see the notes after them.", "values": {"refractive_index_at_long_wavelengths": 2.98, "electronic_permittivity": 8.88, "refractive_index_at_589_nm": 3.19, "refractive_index_at_589_nm_by_polarisation": {"along b": 3.15, "at 12° from a": 3.2, "at 30° from c": 3.21}, "birefringence_at_long_wavelengths": 0.04, "birefringence_at_589_nm": 0.063, "abbe_number": null, "onset_of_direct_absorption_at_1_per_μm_eV": 0.98, "onset_above_band_gap_eV": 0.03, "onset_of_direct_absorption_at_10_per_μm_eV": 2.17, "direct_absorption_at_589_nm_per_μm": 9.4, "efficiency_of_an_ideal_solar_cell_0.5_μm_thick_by_direct_absorption_percent": 30.0}, "structure": {"cell": {"a": 8.107, "b": 11.491, "c": 12.828, "beta": 108.41}, "sites": [["Cu", "2a", 0, 0, 0], ["Cu", "2b", 0, 0.2508, 0.5], ["Cu", "4c", 0.1661, 0.502, 0.3288], ["Cu", "4c", 0.1717, 0.7517, 0.8412], ["In", "2a", 0, 0.501, 0], ["In", "2b", 0, 0.7516, 0.5], ["In", "4c", 0.1656, 1.0014, 0.3295], ["Ga", "4c", 0.1659, 0.2509, 0.8318], ["Se", "4c", 0.0745, 0.6287, 0.6802], ["Se", "4c", 0.0765, 0.8686, 0.1552], ["Se", "4c", 0.089, 0.3692, 0.1752], ["Se", "4c", 0.0968, 0.1321, 0.6652], ["Se", "4c", 0.2306, 0.3798, 0.4897], ["Se", "4c", 0.2326, 0.1303, -0.0034]], "relaxed_in": "r²SCAN", "starting_structure": "a calculated one from the Materials Project"}, "ground_state": {"method": "r²SCAN", "program": "dft", "energy_above_hull_meV_per_atom": 4, "magnetic_order": "none"}, "notes_on_the_results": {"notes": ["Every transition is moved up by 0.75 eV, which makes the least direct gap 0.95 eV, as in HSE06. That is also its band gap.", "The transition across r²SCAN's least direct gap, at Γ, is allowed: its Kane energy 2|p|²/m is 5.95 eV, as a mean over polarisations. That is summed over the 3 transitions within about 0.03 eV of the lowest.", "The polarisations' onsets lie close together: their spread, from where one reaches 1 per μm to where all do, is 0.04 eV.", "Up to 8 eV, the mean ε₂, smoothed, has 5 peaks, of which the lowest in energy and the most prominent are 8.1 at 2.8 eV, 6.9 at 4.8 eV, 9.0 at 5.8 eV and 8.3 at 7.5 eV.", "Light of 589 nm lies above the direct gap, so the index there is the real part of a complex one, which we haven't tested and which can change fast with the wavelength. The mean index rises by 0.3829 from 656 to 486 nm, for an Abbe number of 5.7, which doesn't count, since the crystal absorbs at or near those wavelengths.", "Sunlight (AM1.5G) offers 50.8 mA/cm² above the band gap of 0.95 eV, of which a film 500 nm thick on a mirror, with no reflection at its front, absorbs 49.1. With only the radiative loss of a perfect absorber with that gap, a film's efficiency would be 30.0%. That is as uncertain as the absorption near the edge.", "The shift exceeds the gap that it corrects, so the strength of the absorption near the edge is uncertain.", "Spin–orbit coupling, which is left out, narrows the least direct gap by 0.08 eV, and may move the onsets by as much."]}, "run_times": {"this_property": ["HSE06 single point with band energies, 2 runs (24 atoms, 30 k-points): 76 s (bands at 5 k-points) and 1.8 min (bands at 3 k-points) on 32 vCPUs (AMD EPYC).", "HSE06 single point (24 atoms, 30 k-points): 11 min on 32 vCPUs (Intel Xeon).", "r²SCAN single point with independent-particle optics, 2 runs (24 atoms, 63 k-points): 46 s (1 k-point for the optics, 30 empty bands) and 55 min (105 empty bands) on 16 vCPUs (AMD EPYC).", "Together these used 23 vCPU-hours."]}}